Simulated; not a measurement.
{"formula": "Hf3Ru4Zn", "space_group": "P4/mmm", "property": "relaxed structure and formation energy", "method": {"name": "r²SCAN", "program": "dft", "known_error": "On alloys and other crystals with few anions or none in our tests, it missed measured formation enthalpies by 0.05 eV per atom and volumes by 1.5% on average. Its competing phases and elements may have used any of our builds. Put on one zero, their energies agreed within 0.13 meV per atom in nine of ten, but about one magnetic run in fifty ended in another state."}, "notes": ["A learned potential took the relaxation's first steps, and DFT finished it. No distortion of lower symmetry was looked for, except any that an order of spins or orbitals brings, so the crystal may be unstable against one.", "The values with spin–orbit coupling rest on a further run, with no atom moved. All the others leave it out.", "The hull is built from a list of measured and predicted phases of these elements, in the same method. Most of those were relaxed by a learned potential and then loosely by DFT, which in a few left the potential's cell as it was.", "In our tests the cohesive energies of 22 transition metals missed by 0.4 eV per atom on average, and a compound carries its elements' errors in proportion.", "The states at the Fermi level are averaged over about 0.1 eV.", "A label such as Hf1 counts that element's sites, in the structure's order.", "The formation energy is relative to hcp Hf, hcp Ru and hcp Zn.", "Our list of phases has no other structure of this formula, so none was compared."], "values": {"formation_energy_eV_per_atom": -0.657, "energy_above_hull_meV_per_atom": 20, "cohesive_energy_eV_per_atom": 6.38, "band_gap_eV": 0.0, "states_at_fermi_level_per_eV_per_atom": 0.41, "unenhanced_sommerfeld_coefficient_mJ_per_K2_per_mol_of_atoms": 0.97, "density_g_per_cm3": 13.06, "volume_Å3_per_atom": 15.97, "magnetic_order": "none", "formation_energy_with_spin_orbit_eV_per_atom": -0.664, "band_gap_with_spin_orbit_eV": 0.0, "states_at_fermi_level_with_spin_orbit_per_eV_per_atom": 0.4, "dimensions_of_bonding": 3, "is_polar": false, "nearest_neighbours_Å": {"Ru–Zn": 2.67, "Hf–Ru": 2.73}, "neighbours": {"Hf1": "8 Ru at 2.77 Å and 6 Hf (4 at 3.21 and 2 at 3.28 Å)", "Hf2": "8 Ru (4 at 2.73 and 4 at 2.83 Å), 1 Zn at 2.92 Å and 5 Hf (4 at 3.21 and 1 at 3.28 Å)", "Ru1": "8 Hf (4 at 2.77 and 4 at 2.83 Å) and 6 Ru (1 at 3.19, 1 at 3.20 and 4 at 3.21 Å)", "Ru2": "4 Zn at 2.67 Å, 4 Hf at 2.73 Å and 6 Ru (1 at 2.82, 1 at 3.20 and 4 at 3.21 Å)", "Zn": "8 Ru at 2.67 Å and 2 Hf at 2.92 Å"}, "shortest_distances_of_other_pairs_Å": {"Zn–Zn": 3.21}, "lowest_mixture_of_other_formulas": [{"formula": "HfRu", "space_group": "Pm-3m", "share_of_atoms": 0.75, "formation_energy_eV_per_atom": -0.864, "structure_is_from": "the Materials Project"}, {"formula": "RuZn3", "space_group": "I4/mmm", "share_of_atoms": 0.167, "formation_energy_eV_per_atom": -0.175, "structure_is_from": "the Materials Project"}, {"formula": "Ru", "share_of_atoms": 0.083}], "energy_above_that_mixture_meV_per_atom": 20}, "structure": {"cell": {"a": 3.21, "c": 12.399}, "sites": [["Hf", "1a", 0, 0, 0], ["Hf", "2g", 0, 0, 0.2644], ["Ru", "2h", 0.5, 0.5, 0.1286], ["Ru", "2h", 0.5, 0.5, 0.3864], ["Zn", "1b", 0, 0, 0.5]], "relaxed_in": "r²SCAN", "before_relaxation": {"source": "a calculated one from the Alexandria database", "space_group": "P4/mmm", "cell": {"a": 3.225, "c": 12.516}, "sites": [["Hf", "1a", 0, 0, 0], ["Hf", "2g", 0, 0, 0.2634], ["Ru", "2h", 0.5, 0.5, 0.1284], ["Ru", "2h", 0.5, 0.5, 0.3851], ["Zn", "1b", 0, 0, 0.5]]}}, "notes_on_the_results": {"notes": ["No lower state came from starting with parallel or opposed spins."]}, "run_times": {"relaxation_and_ground_state": ["The learned potential PET-MAD, first guess at the structure, which DFT may not use (8 atoms): 14 s on 4 vCPUs (AMD EPYC).", "r²SCAN single point, 10 runs: from 9 s (8 atoms, 256 k-points, light settings) to 39 s (16 atoms, 128 k-points, spin-polarised, light settings) on 4 vCPUs (AMD EPYC), summing to 3.4 min.", "r²SCAN single point (16 atoms, 128 k-points, spin-polarised, light settings): 16 s on 16 vCPUs (AMD EPYC).", "r²SCAN relaxation (8 atoms, 288 k-points, 6 steps): 23 s on 4 vCPUs (AMD EPYC).", "r²SCAN relaxation (8 atoms, 676 k-points, 5 steps): 14 s on 16 vCPUs (AMD EPYC).", "r²SCAN single point with band energies (8 atoms, 324 k-points, bands at 168 k-points): 21 s on 4 vCPUs (AMD EPYC).", "r²SCAN single point with density of states (8 atoms, 243 k-points, 1,944-point k-mesh for the density of states): 19 s on 4 vCPUs (AMD EPYC).", "r²SCAN+SOC single point with density of states (8 atoms, 243 k-points, 1,944-point k-mesh for the density of states): 25 s on 16 vCPUs (AMD EPYC).", "Together these used 33 vCPU-minutes."]}}